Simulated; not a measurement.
{"property": "formation energy and charge levels of a defect in a 2D semiconductor or insulator", "host": "monolayer h-BN (honeycomb)", "formula": "BN", "defect": "Sn on a site of B beside S on a site of N", "symbol": "Sn_B–S_N", "series": ["Atoms on a site of B, beside S on a site of N, in monolayer h-BN, with what is put in changing", "Monolayers with Sn on the site of a cation beside S on the site of an anion, with the host changing"], "method": "Plane-wave PAW DFT in our DFT code, on a free-standing monolayer that repeats only in its plane, with no symmetry and no vibrations. r²SCAN+rVV10 made 92 rough relaxations in a cell of 50 sites at one k-point, from different sites, remade bonds, random moves and net spins, and from the lowest neutral shapes among 120 relaxations in a learned potential. The search had no starts from the learned potential PET-MAD. In 3,051 other cases its starts gave a neutral form over 0.1 eV (4% of a typical gap) below the other first starts' in 1.0%, and such a form of another defect in 2.4%. That test covered only neutral states. r²SCAN+rVV10 relaxed the lowest few at each charge in the main cell of 162 sites at Γ, and HSE06, which has no dispersion here, relaxed the lowest few of those, and each charge's shape at the next. r²SCAN+rVV10 also tried HSE06's lowest. rev-vdW-DF2 relaxed only r²SCAN+rVV10's lowest, or failing that HSE06's. Each of these three functionals has its own lattice, which is held. Forces were brought under 0.025 eV/Å. The charges from −2 to +2 were tried. The screened hybrid is a single point on HSE06's structure. It is r²SCAN with a share of exact exchange that follows the sheet's calculated screening, from 18% at short range to 100% at long range. Spin–orbit coupling is only in the values that name it, which are single points with any moment along the normal. Each listed charge's lowest state in the main cell was tested by our DFT code's search for lower electronic states. A charged cell is corrected to a lone defect by our own form of the dielectric-slab correction (after Komsa and others, Phys. Rev. X 4, 031044), with r²SCAN+rVV10's static polarisabilities and the far atoms' potentials.", "lab_check_and_known_error": "This kind missed its lab check for levels, sites and ionisation energies, and passed it for the type of doping. The levels were measured by tunnelling in Mo and W dichalcogenides on substrates, while these sheets are free, and are themselves uncertain by 0.1 to 0.35 eV. With spin–orbit shifts added, HSE06's one-electron levels missed 21 measured depths by 0.30 eV on average (14% of the gap, against a mark of 10%), mostly by being shallower, and ordered 87% of clearly different pairs rightly. Its charge transition levels missed 12 by 0.29 eV (15%), the screened hybrid's by 0.27 (14%), and both ordered only 55% rightly. HSE06 had the measured type of doping in 24 of 26 cases, and the site, shape or spin in 10 of 14, some of them measured on thicker crystals, and two hosts' ionisation energies missed by 3% on average. Before doubtful measurements were set aside those were 25 of 29, 10 of 15 and, for three hosts, 6%. No formation energy was checked against a measurement. In r²SCAN+rVV10, and mostly in Mo and W dichalcogenides, a cell about twice as large moved formation energies and levels by 0.02 eV on average (under 1% of the mean energy or gap), though a shallow carrier's can move by 0.2. In that functional VASP repeated 49 formation energies to 0.02 eV on average (0.7% of their mean size), and 99 levels to under 0.01 eV (0.3% of the gap). In 59 cases from across this kind, a search with three times the starts found an HSE06 state that was over 0.1 eV lower (4% of a typical gap) at 10 of 195 charges, by up to 0.85 eV, though at none in a Mo or W dichalcogenide.", "definitions": "A defect counts as named while its guests stay near their sites and no other atom leaves its own by most of a bond. Other defects of the same atoms, such as swaps, weren't searched in full. Charge transition levels are thermodynamic, between the lowest shapes and spins found at each charge, and include the weakly screened energy of charging a sheet in vacuum. Of the band gaps, only the screened hybrid's and G₀W₀'s have that energy too, so a level just beyond another method's edge (a negative depth) can be inside a free sheet's gap. The screened hybrid's depths can be a few tenths of an eV too large, as its gap is mostly wider than G₀W₀'s and lacks spin–orbit coupling. A substrate or a dielectric would narrow the gap, and make donors and acceptors shallower. A carrier spreads over the cell if its mean weight on the outer half of the atoms is over 60% of that on all. A charge that is only such a carrier isn't counted, and a method that doesn't hold a charge has no value for its levels. A defect that is positive at mid-gap acts as a donor, and one that is negative as an acceptor, while a neutral one may still be a deep trap. There two charges are given where a level lies within 0.1 eV, and a neutral defect's spread carrier counts as given up. The screening length is 2π times the in-plane polarisability. One-electron levels are Kohn–Sham eigenvalues above that method's valence band, aligned by the far atoms with no charge correction. They're among the ten bands on either side of the last filled one, less those that spread over the cell. Without spin or spin–orbit coupling each holds two electrons. HSE06's solid reservoirs have r²SCAN+rVV10's cells, which are scaled to its own minimum unless they hold layers, chains or molecules. In a limit that is rich in one of the host's elements, the monolayer sets the other's, and no further compound is considered. A method in which the monolayer is unstable against its elements has no such limits. Heights count from the bent sheet, and nearest atoms are in Å from the defect's middle, with z along the normal. Moments are Hirshfeld's. A small v is a vacancy.", "notes": ["The bottom of this sheet's conduction band is a weakly bound state near the vacuum level, so depths from it are less sure.", "Sn_B–S_N(+1) is counted, in r²SCAN+rVV10 and the runs that start from it, with another shape. There: One Sn lies 1.44 Å along the normal and 0.42 Å sideways from a site of B, with 2 N at 2.08 Å and 1 S at 2.78 Å. One S lies 1.04 Å along the normal and 0.26 Å sideways from a site of N, with 2 B at 1.85 Å and 1 Sn at 2.78 Å. The two sites are 1.44 Å apart. The sheet bends by 0.6 Å across the cell. The Sn and the S are 2.78 Å apart.", "Sn_B–S_N(+1) bends or strains the whole cell, so its energy depends on the cell's size.", "Sn_B–S_N(-1) bends or strains the whole cell, so its energy depends on the cell's size.", "At the charge +2, HSE06 didn't hold a further hole at the defect.", "In HSE06 the level to the charge -2 lies well inside the conduction band, and isn't listed."], "host_values": {"lattice_constants_Å": {"HSE06": [2.495], "r²SCAN+rVV10": [2.499], "rev-vdW-DF2": [2.509]}, "bonds_in_HSE06_Å": {"B–N": [1.44]}, "band_gap_eV": {"HSE06": 5.67, "screened hybrid": 7.72, "r²SCAN+rVV10": 5.21, "rev-vdW-DF2": 4.36, "r²SCAN+rVV10 with spin–orbit coupling": 5.21, "G₀W₀ from r²SCAN, on HSE06's structure": 7.34}, "valence_band_from_the_vacuum_eV": {"HSE06": -6.57, "screened hybrid": -7.85, "r²SCAN+rVV10": -6.04, "rev-vdW-DF2": -5.97, "r²SCAN+rVV10 with spin–orbit coupling": -6.04}, "static_screening_length_in_r²SCAN+rVV10_Å": 8.6, "formation_energy_eV_per_formula_unit": {"HSE06": -2.67, "r²SCAN+rVV10": -2.69, "rev-vdW-DF2": -2.55}}, "formation_energy_when_neutral_eV": {"caution": "Some of these results are doubtful; see the notes after them.", "from α-Sn, α-S, α-B and N₂ gas": {"HSE06": 6.31, "r²SCAN+rVV10": 6.25, "rev-vdW-DF2": 5.96}, "on the two limits": "They are lower bounds, since a guest's own compounds with the host's elements may form first, which can raise them by several eV.", "B-rich, with Sn from α-Sn and S from α-S": {"HSE06": 3.64, "r²SCAN+rVV10": 3.56, "rev-vdW-DF2": 3.41}, "N-rich, with Sn from α-Sn and S from α-S": {"HSE06": 3.64, "r²SCAN+rVV10": 3.56, "rev-vdW-DF2": 3.41}, "notes_on_the_results": {"caution": ["The defect bends or strains the whole cell, so its energies depend on the cell's size, and a substrate would change them."]}}, "energy_to_part_it_into_its_two_neutral_defects_eV": {"HSE06": 4.76, "r²SCAN+rVV10": 4.65, "rev-vdW-DF2": 4.6}, "charge_with_the_Fermi_level_at_mid_gap": {"HSE06": "0", "screened hybrid": "0", "r²SCAN+rVV10": "0", "rev-vdW-DF2": "0"}, "charges_stable_within_the_gap": {"HSE06": [0, -1], "screened hybrid": [1, 0, -1]}, "charge_transition_levels": [{"transition": "(+1/0)", "caution": "Some of these results are doubtful; see the notes after them.", "from_the_vacuum_eV": {"HSE06": -6.8, "screened hybrid": -6.95, "r²SCAN+rVV10": -6.57, "rev-vdW-DF2": -6.52, "r²SCAN+rVV10 with spin–orbit coupling": -6.57}, "above_the_valence_band_eV": {"HSE06": -0.24, "screened hybrid": 0.9, "r²SCAN+rVV10": -0.53, "rev-vdW-DF2": -0.55, "r²SCAN+rVV10 with spin–orbit coupling": -0.53}, "below_the_conduction_band_eV": {"HSE06": 5.9, "screened hybrid": 6.82, "r²SCAN+rVV10": 5.74, "rev-vdW-DF2": 4.91, "r²SCAN+rVV10 with spin–orbit coupling": 5.74}, "notes_on_the_results": {"caution": ["At the charge +1, r²SCAN+rVV10 has another shape or spin than HSE06, and rev-vdW-DF2 starts from that."]}}, {"transition": "(0/-1)", "from_the_vacuum_eV": {"HSE06": -1.89, "screened hybrid": -1.94, "r²SCAN+rVV10": -1.97, "rev-vdW-DF2": -2.16, "r²SCAN+rVV10 with spin–orbit coupling": -1.97}, "above_the_valence_band_eV": {"HSE06": 4.68, "screened hybrid": 5.9, "r²SCAN+rVV10": 4.07, "rev-vdW-DF2": 3.81, "r²SCAN+rVV10 with spin–orbit coupling": 4.07}, "below_the_conduction_band_eV": {"HSE06": 0.99, "screened hybrid": 1.82, "r²SCAN+rVV10": 1.14, "rev-vdW-DF2": 0.55, "r²SCAN+rVV10 with spin–orbit coupling": 1.14}}], "agreement_of_the_methods": "HSE06, r²SCAN+rVV10 and rev-vdW-DF2 agree on the sign of the formation energy from the elements, and span 0.35 eV, or 6% of the largest. HSE06, screened hybrid, r²SCAN+rVV10 and rev-vdW-DF2 agree on its charge at mid-gap. From the vacuum, the 4 functionals' (+1/0) levels span 0.43 eV, or 8% of HSE06's gap. From the vacuum, the 4 functionals' (0/-1) levels span 0.27 eV, or 5% of HSE06's gap.", "states": [{"charge": 1, "method": "HSE06", "net_spin_μB": 1, "structure": "One Sn lies 1.62 Å along the normal and 0.47 Å sideways from a site of B, with 2 N at 2.00 Å and 1 S at 2.43 Å. One S lies 1.48 Å along the normal and 0.51 Å sideways from a site of N, with 2 B at 1.91 Å and 1 Sn at 2.43 Å. The two sites are 1.44 Å apart. The sheet bends by 1.0 Å across the cell. The Sn and the S are 2.43 Å apart.", "largest_moments_μB": ["Sn 0.56", "N 0.11", "N 0.11", "S 0.08"], "Bader_charges_e": ["Sn +1.54", "S -1.09"], "one_electron_levels_in_the_gap_eV": {"HSE06": ["4.18: up, empty, 67% on B, 19% on N, 12% on S", "4.52: up, empty, 35% on Sn, 28% on B, 19% on N, 18% on S", "4.82: up, empty, 47% on Sn, 20% on N, 19% on B, 14% on S", "5.17: up, empty, 63% on B, 22% on N, 9% on S, 7% on Sn", "5.46: up, empty, 47% on B, 30% on N, 16% on S, 8% on Sn", "0.84: down, empty, 54% on Sn, 28% on N, 9% on B, 8% on S", "4.20: down, empty, 67% on B, 19% on N, 12% on S", "4.74: down, empty, 39% on B, 22% on Sn, 21% on S, 17% on N", "5.21: down, empty, 37% on Sn, 26% on B, 23% on N, 13% on S", "5.24: down, empty, 60% on B, 23% on N, 10% on Sn, 7% on S", "5.50: down, empty, 49% on B, 32% on N, 14% on S, 5% on Sn"], "r²SCAN+rVV10 with spin–orbit coupling": ["0.01: empty", "3.03: empty", "3.08: empty", "4.24 (×2): empty", "4.50 (×2): empty", "4.82 (×2): empty"]}, "charge_correction_eV": 0.94, "nearest_atoms": ["Sn 0.00 -1.20 2.54", "S 0.00 1.22 2.35", "B -1.43 1.58 1.14", "B 1.43 1.58 1.14", "N 1.44 -1.57 1.21", "N -1.44 -1.57 1.21", "N -1.27 2.90 0.65", "N 1.27 2.90 0.65", "B 1.31 -2.94 0.75", "B -1.31 -2.94 0.75", "N 2.55 0.72 0.95", "N -2.55 0.72 0.95", "B 2.59 -0.76 0.92", "B -2.59 -0.76 0.92", "B 0.00 3.61 0.55", "N 0.00 -3.61 0.71"], "next_states_found": [{"higher_by_eV": {"HSE06": 0.05}, "net_spin_μB": 1, "structure": "One Sn lies 1.54 Å along the normal and 0.34 Å sideways from a site of B, with 2 N at 2.06 and 2.15 Å and 1 S at 2.79 Å. One S lies 0.97 Å along the normal and 0.30 Å sideways from a site of N, with 2 B at 1.84 and 1.87 Å and 1 Sn at 2.79 Å. The two sites are 1.44 Å apart. The sheet bends by 0.7 Å across the cell. The Sn and the S are 2.80 Å apart."}]}, {"charge": 0, "method": "HSE06", "net_spin_μB": 0, "structure": "One Sn lies 1.39 Å along the normal and 0.47 Å sideways from a site of B, with 2 N at 2.06 Å and 1 S at 2.85 Å. One S lies 1.15 Å along the normal and 0.20 Å sideways from a site of N, with 2 B at 1.83 Å and 1 Sn at 2.85 Å. The two sites are 1.44 Å apart. The sheet bends by 0.6 Å across the cell. The Sn and the S are 2.85 Å apart.", "Bader_charges_e": ["Sn +1.21", "S -1.23"], "one_electron_levels_in_the_gap_eV": {"HSE06": ["0.33: filled, 55% on N, 22% on S, 12% on Sn, 11% on B", "4.33: empty, 51% on Sn, 18% on B, 16% on N, 14% on S", "5.52: empty, 57% on B, 23% on N, 13% on Sn, 7% on S", "5.62: empty, 59% on B, 31% on N, 6% on Sn"], "r²SCAN+rVV10 with spin–orbit coupling": ["0.10 (×2): filled", "0.29 (×2): filled", "3.60 (×2): empty", "4.73 (×2): empty", "4.90 (×2): empty"]}, "nearest_atoms": ["Sn 0.00 -0.32 -1.60", "S 0.00 0.45 1.14", "B -1.38 1.39 0.39", "B 1.38 1.39 0.38", "N -1.43 -1.51 -0.73", "N 1.43 -1.51 -0.73", "N -1.27 2.81 0.24", "N 1.27 2.81 0.23", "N 2.53 0.64 0.01", "N -2.53 0.64 0.02", "B -1.29 -2.92 -0.53", "B 1.29 -2.92 -0.53", "B -2.56 -0.81 -0.25", "B 2.56 -0.81 -0.25", "B 0.00 3.52 0.23", "N 0.00 -3.63 -0.56"], "next_states_found": [{"higher_by_eV": {"HSE06": 0.19}, "net_spin_μB": 0, "structure": "One Sn lies 1.86 Å along the normal and 0.68 Å sideways from a site of B, with 2 N at 2.10 Å and 1 S at 2.56 Å. One S lies 1.40 Å along the normal and 0.39 Å sideways from a site of N, with 2 B at 1.87 Å and 1 Sn at 2.56 Å. The two sites are 1.44 Å apart. The sheet bends by 1.0 Å across the cell. The Sn and the S are 2.57 Å apart."}]}, {"charge": -1, "method": "HSE06", "net_spin_μB": 1, "structure": "One Sn lies 1.56 Å along the normal and 0.47 Å sideways from a site of B, with 2 N at 2.12 Å. One S lies 1.42 Å along the normal and 0.06 Å sideways from a site of N, with 2 B at 1.85 Å. The two sites are 1.44 Å apart. The sheet bends by 0.6 Å across the cell. The Sn and the S are 3.33 Å apart.", "largest_moments_μB": ["Sn 0.53", "S 0.13", "B 0.07", "B 0.07"], "Bader_charges_e": ["Sn +0.75", "S -1.28"], "one_electron_levels_in_the_gap_eV": {"HSE06": ["0.13: up, filled, 84% on N, 14% on B", "0.20: up, filled, 77% on N, 11% on B, 6% on S, 6% on Sn", "0.74: up, filled, 46% on Sn, 38% on N, 11% on B, 5% on S", "0.87: up, filled, 81% on N, 17% on B", "1.21: up, filled, 49% on S, 36% on N, 12% on B", "3.79: up, filled, 48% on Sn, 22% on B, 17% on N, 12% on S", "0.14: down, filled, 82% on N, 14% on B", "0.25: down, filled, 78% on N, 12% on B, 7% on S", "0.90: down, filled, 81% on N, 17% on B", "1.00: down, filled, 48% on Sn, 33% on N, 10% on B, 9% on S", "1.33: down, filled, 46% on S, 33% on N, 12% on B, 10% on Sn", "5.17: down, empty, 39% on Sn, 31% on B, 16% on N, 13% on S"], "r²SCAN+rVV10 with spin–orbit coupling": ["0.15 (×2): filled", "0.21: filled", "0.25: filled", "0.62: filled", "0.83: filled", "0.94 (×2): filled", "1.18: filled", "1.27: filled", "3.38: filled", "4.45: empty"]}, "charge_correction_eV": 0.96, "nearest_atoms": ["Sn 0.00 -0.36 -1.72", "S 0.00 0.56 1.48", "B -1.29 1.33 0.39", "B 1.29 1.33 0.40", "N 1.40 -1.52 -0.65", "N -1.40 -1.53 -0.65", "N -1.25 2.77 0.19", "N 1.25 2.77 0.19", "B 1.28 -2.93 -0.49", "B -1.28 -2.93 -0.49", "N 2.51 0.60 0.10", "N -2.51 0.60 0.09", "B 2.53 -0.84 -0.16", "B -2.53 -0.84 -0.17", "B 0.00 3.48 0.18", "N 0.00 -3.66 -0.54"]}], "lowest_neutral_shapes_of_the_search": [{"method": "r²SCAN+rVV10, roughly, in the small cell", "above_the_lowest_eV": 0.0, "net_spin_μB": 0, "structure": "One Sn lies 1.38 Å along the normal and 0.47 Å sideways from a site of B, with 2 N at 2.06 Å and 1 S at 2.85 Å. One S lies 1.16 Å along the normal and 0.19 Å sideways from a site of N, with 2 B at 1.84 Å and 1 Sn at 2.85 Å. The two sites are 1.44 Å apart. The sheet bends by 0.5 Å across the cell. The Sn and the S are 2.85 Å apart."}, {"method": "r²SCAN+rVV10, roughly, in the small cell", "above_the_lowest_eV": 0.31, "net_spin_μB": 0, "structure": "One Sn lies 1.86 Å along the normal and 0.67 Å sideways from a site of B, with 2 N at 2.10 Å and 1 S at 2.56 Å. One S lies 1.41 Å along the normal and 0.40 Å sideways from a site of N, with 2 B at 1.87 Å and 1 Sn at 2.56 Å. The two sites are 1.44 Å apart. The sheet bends by 0.6 Å across the cell. The Sn and the S are 2.57 Å apart."}, {"method": "r²SCAN+rVV10, roughly, in the small cell", "above_the_lowest_eV": 1.85, "net_spin_μB": 0, "structure": "One Sn lies 0.42 Å along the normal and 0.58 Å sideways from a site of B, with 2 N at 1.98 Å, 2 B at 2.19 and 2.46 Å and 1 S at 2.43 Å. One S lies 2.24 Å along the normal and 0.76 Å sideways from a site of N, with 1 B at 1.87 Å and 1 Sn at 2.43 Å. From it, that site's other neighbours are 1 B at 3.45 Å. The two sites are 1.45 Å apart. The sheet bends by 0.7 Å across the cell. The Sn and the S are 2.44 Å apart."}], "run_times": ["r²SCAN+rVV10 single point in our DFT code (50 atoms): 9 s on 4 vCPUs (AMD EPYC).", "r²SCAN+rVV10 rough relaxations of the search, up to eight in turn, in our DFT code, 19 runs (50 atoms): 35 to 3,886 s each on 4 vCPUs (AMD EPYC 9755).", "relaxations with a learned potential, and not DFT (50 atoms): 11 s on one shared H100.", "r²SCAN+rVV10 single point in our DFT code, 5 runs (162 atoms): 28 to 164 s each on 16 vCPUs (AMD EPYC, AMD EPYC 9755).", "r²SCAN+rVV10 relaxation in our DFT code, 10 runs (162 atoms): 133 to 797 s each on 16 vCPUs (AMD EPYC 9755, Intel Xeon 6975P-C).", "HSE06 single point in our DFT code (162 atoms): 16 s on one H200.", "HSE06 relaxation in our DFT code, 15 runs (162 atoms): 14 to 113 s each on one H100.", "HSE06 search for a lower electronic state in our DFT code, 6 runs (162 atoms): 28 to 117 s each on one H100.", "r²SCAN+rVV10 search for a lower electronic state in our DFT code, 3 runs (162 atoms): 181 to 374 s each on 16 vCPUs (AMD EPYC 9755).", "screened hybrid single point in our DFT code (162 atoms): 33 s on one H200.", "screened hybrid single point with a search for a lower electronic state in our DFT code, 4 runs (162 atoms): 43 to 86 s each on one H100.", "rev-vdW-DF2 single point in our DFT code (162 atoms): 27 s on 16 vCPUs (AMD EPYC).", "rev-vdW-DF2 relaxation with a search for a lower electronic state in our DFT code, 4 runs (162 atoms): 172 to 474 s each on 16 vCPUs (AMD EPYC 9755).", "r²SCAN+rVV10 spin–orbit single point in our DFT code (162 atoms): 14 s on one H200.", "r²SCAN+rVV10 spin–orbit single point with a search for a lower electronic state in our DFT code, 3 runs (162 atoms): 11 to 28 s each on one H100."]}